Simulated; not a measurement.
{"formula": "Ti2GeC", "space_group": "P6_3/mmc", "property": "relaxed structure and formation energy", "method": {"name": "r²SCAN", "program": "dft", "known_error": "On alloys and other crystals with few anions or none in our tests, it missed measured formation enthalpies by 0.05 eV per atom and volumes by 1.5% on average. Its competing phases and elements may have used any of our builds. Put on one zero, their energies agreed within 0.13 meV per atom in nine of ten, but about one magnetic run in fifty ended in another state."}, "notes": ["A learned potential took the relaxation's first steps, and DFT finished it. No distortion of lower symmetry was looked for, except any that an order of spins or orbitals brings, so the crystal may be unstable against one.", "The hull is built from a list of measured and predicted phases of these elements, in the same method. Most of those were relaxed by a learned potential and then loosely by DFT, which in a few left the potential's cell as it was.", "In our tests the cohesive energies of 22 transition metals missed by 0.4 eV per atom on average, and a compound carries its elements' errors in proportion.", "The states at the Fermi level are averaged over about 0.1 eV.", "The formation energy is relative to ω-Ti (lower in r²SCAN than its usual form), diamond Ge and graphite.", "Our list of phases has no other structure of this formula, so none was compared."], "values": {"formation_energy_eV_per_atom": -0.888, "energy_above_hull_meV_per_atom": 0, "cohesive_energy_eV_per_atom": 6.1, "band_gap_eV": 0.0, "states_at_fermi_level_per_eV_per_atom": 0.39, "unenhanced_sommerfeld_coefficient_mJ_per_K2_per_mol_of_atoms": 0.93, "density_g_per_cm3": 5.63, "volume_Å3_per_atom": 13.3, "magnetic_order": "none", "dimensions_of_bonding": 3, "is_polar": false, "nearest_neighbours_Å": {"Ti–C": 2.12, "Ti–Ge": 2.73}, "neighbours": {"Ti": "3 C at 2.12 Å, 3 Ge at 2.73 Å and 9 Ti (3 at 2.91 and 6 at 3.08 Å)", "Ge": "6 Ti at 2.73 Å and 6 Ge at 3.08 Å [anticuboctahedron]", "C": "6 Ti at 2.12 Å [CTi₆ octahedron, angles 87 to 93°]"}, "lowest_mixture_of_other_formulas": [{"formula": "Ti5Ge2C3", "space_group": "R-3m", "share_of_atoms": 0.75, "formation_energy_eV_per_atom": -0.928, "structure_is_from": "our own calculations"}, {"formula": "Ti5Ge3C", "space_group": "P6_3/mcm", "share_of_atoms": 0.225, "formation_energy_eV_per_atom": -0.842, "structure_is_by_analogy": true}, {"formula": "Ge", "share_of_atoms": 0.025}], "energy_above_that_mixture_meV_per_atom": -3}, "measured": ["The measured hardness is 5.5 GPa, a Vickers hardness, under 98 N (quoted by Hadi et al., Journal of Scientific Research, 2014).", "The measured Sommerfeld coefficient is 4.8 mJ/K² per mole of formula units, at low temperatures, from the heat capacity (quoted by Hadi et al., Journal of Scientific Research, 2014).", "Measured: Sommerfeld coefficient 1.2 mJ/(K² mol of atoms) (at low temperatures, from the heat capacity).", "Measured: Sommerfeld coefficient 1.2 mJ/(K²·mol of atoms) (MAX phase, low-temperature heat capacity).", "Measured: band gap 0 eV (a metal, no gap).", "Measured: density 5.68 g/cm³ (theoretical density from lattice parameters)."], "structure": {"cell": {"a": 3.084, "c": 12.912}, "sites": [["Ti", "4f", "1/3", "2/3", 0.5893], ["Ge", "2c", "1/3", "2/3", 0.25], ["C", "2a", 0, 0, 0]], "relaxed_in": "r²SCAN", "before_relaxation": {"source": "a calculated one from the Materials Project", "space_group": "P6_3/mmc", "cell": {"a": 3.087, "c": 12.916}, "sites": [["Ti", "4f", "1/3", "2/3", 0.5893], ["Ge", "2c", "1/3", "2/3", 0.25], ["C", "2a", 0, 0, 0]]}}, "notes_on_the_results": {"notes": ["Through its 3 C, Ti shares edges with 3 Ti, and corners with 9 Ti (Ti–C–Ti 93 to 180°). That count leaves out Ge.", "The relaxed crystal is itself among the listed phases, one from the Materials Project, and the Materials Project or the COD lists a sample in its space group.", "No lower state came from starting with parallel spins."]}, "run_times": {"relaxation_and_ground_state": ["r²SCAN single point, 5 runs (8 atoms): from 4 s (128 k-points, spin-polarised) to 8 s (432 k-points, spin-polarised, light settings) on 4 vCPUs, summing to 32 s.", "r²SCAN relaxation, 2 runs (8 atoms): 7 s (432 k-points, 5 steps) and 10 s (1,024 k-points, 4 steps) on 4 vCPUs.", "r²SCAN single point with band energies (8 atoms, 507 k-points, bands at 164 k-points): 9 s on 4 vCPUs (AMD EPYC).", "Together these used 3.9 vCPU-minutes."]}}